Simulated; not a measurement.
{"film": "amorphous Ga–Zn oxide (Ga:Zn = 2:1)", "defect": "an oxygen vacancy", "method": "Plane-wave PAW DFT in VASP 6.6.1, with the potentials In_d, Ga_d_GW, Zn, O and H, at 450 eV, in a periodic amorphous cell of about 72 metal atoms, made self-consistent at the one k-point (¼, ¼, ¼). Each run begins with a rough one in PBEsol, which in a charged cell gives a BRMIX warning, as it starts from neutral atoms. Every run is a single point at a structure that r²SCAN relaxed in our DFT code, in a cell that a learned potential had quenched. A defect's structure is a minimum from a search about one site. It needn't be the lowest there, nor its charge the stable one. The cell has one defect for about 100 O, and a uniform background cancels any charge. Its O are matched to the perfect film's by the least movement, which also names any vacant site, and a distance from the defect is from the nearest of that site and its H. r²SCAN and LAK are meta-GGAs, and HSE06 is a screened hybrid. A shift is a core electron's binding energy, as XPS sees it, less its element's mean in the perfect cell. An initial-state shift has no hole, and is that of the depth of r²SCAN's 1s level, for the metals too. A shift with the hole comes from the cost in total energy of taking an electron from one atom's O 1s, In 3d, Ga 2p or Zn 2p shell and out of the cell, while the valence electrons relax, without spin, and the atoms and the other core electrons are held. That cost less the 1s level's depth is set against its mean over eight O, or two atoms of that metal, drawn at random from the perfect cell, and the difference is added to the initial-state shift. A defect's cell is aligned with the perfect one on the levels of the half of the atoms that lie furthest from the defect. The atoms described are any hydroxyl's O, the nearest metal to any H on metal and, where electrons are trapped, the nearby metal or pair of metals whose spheres gain most s electrons in r²SCAN. Beside an H, those must also match the metals that hold the electrons in our DFT code. If that leaves no O or no metal, the most changed one is added, which is that within 4 Å whose 1s level the defect moves most, up or down. In, Ga and Zn count as bonded to O within 2.65, 2.35 and 2.5 Å, and to H within 2.45, 2.2 and 2.25, and H to O within 1.3.", "film's_making": "The film is modelled by 8 cubic, periodic and stoichiometric cells of 168 atoms, with no surface and no hydrogen of their own. A learned potential cooled each from a melt, at 10 K/ps from 1,900 to 700 K, at no pressure. r²SCAN relaxed the cells to zero pressure, though a cube keeps a shear stress of about 1 GPa, and aged them: it put a vacancy (neutral, and +2) or a proton at each O, or a hydride beside each metal atom, relaxed, undid that and relaxed again, and kept any form that was over 0.04 eV lower with no O–O or metal–metal bond. A wider search can still find lower ones. A sputtered or ALD film isn't made so, and its structure may differ.", "known_errors": "An initial-state shift can have the wrong sign beside a defect: in our first 450 or so defects, r²SCAN's hole added 0.4 to 1.0 eV at a hydroxyl, and took 0.3 to 1.0 eV from a metal with trapped electrons, 0.2 ± 0.1 from a hydride's metal and 0.1 ± 0.2 from an O beside a vacancy. Beside a charged defect that was alone, with no free carriers, the shifts would be roughly 0.2 eV higher for each positive charge and lower for each negative one, which can be 100% of them, and that isn't added. The few drawn atoms leave the zero of the shifts with a hole unsure by about 0.04 eV, or 8% of a shift of 0.5 eV. In five defects' cells, a cutoff of 600 eV or four k-points moved r²SCAN's shifts by at most 0.01 eV, or 2% of their mean size. Between gases, such shifts were within about 5% of those of PySCF with all electrons, though each metal had only two or three gases. No larger cell was tried, and no second code has repeated a film.", "lab_check": "Against hydroxyls' measured O 1s shifts in eight crystalline hydroxides and oxyhydroxides, r²SCAN's were 14% (0.16 eV) off on average, mostly too small, which passes our bar of 25%. LAK's and HSE06's were 12% off. In amorphous InGaZnO₄, ZnGa₂O₄ and ZnAl₂O₄, seven separations of O 1s from a metal's line, less the same in that metal's own oxide, were 92% (0.23 eV) off in r²SCAN, which misses that bar, though the sources themselves scatter by 0.1 to 0.3 eV. The shifts of metal–metal bonds in GaSe and InSe had the right sign and were 33% too small, but are too few for a test. No shift at a vacancy or a hydride was checked.", "series": "XPS shifts: oxygen vacancies in amorphous Ga–Zn oxide (Ga:Zn = 2:1)", "cell": {"name": "cell 3, site 93", "atoms_with_no_defect": "Ga48 Zn24 O96", "side_Å": 12.69, "film's_density_g/cm³": 5.08}, "charge": "+2", "metals_about_the_vacant_site_in_the_perfect_film": "Ga2Zn2", "atoms_within_4_Å_of_the_defect_or_described_below,_by_their_numbers_in_this_cell,_xyz_in_Å": "the vacant site: 0.00 0.00 0.00; Ga 21: 0.43 -1.41 -1.55; O 110: -0.35 -2.18 -0.09; O 142: 0.01 0.28 -2.20; Ga 40: -0.55 1.94 -1.20; Zn 60: -0.53 -1.53 1.78; O 92: 1.86 0.16 1.78; O 117: 0.42 2.63 0.10; Zn 59: 2.18 1.54 0.42; O 145: 2.28 -1.59 -1.37; O 141: -2.24 1.52 -1.69; O 90: -2.74 1.21 1.39; O 113: -0.87 -0.26 3.19; O 129: 2.81 1.26 -1.42; O 121: -3.11 -1.47 -0.06; O 93: 1.11 -2.71 2.03; Ga 28: -1.60 0.58 -3.20; O 157: -0.04 2.29 2.83; Ga 17: 2.58 -1.51 2.10; Ga 39: 1.16 0.97 3.38; Zn 69: 1.75 1.45 -3.11; Zn 65: -2.18 -3.18 0.16; O 104: 0.36 2.91 -2.55; Ga 27: -1.82 1.44 3.19; O 156: 0.48 -2.55 -3.01; Ga 13: -3.81 -0.32 1.13", "atoms": [{"line": "O 1s of atom 104", "is": "the most changed O within 4 Å", "neighbours_(and_how_many_O_each_metal_has)": "Ga at 1.89 Å (5 O), Ga at 1.90 Å (4 O), Zn at 2.02 Å (4 O), Zn at 2.09 Å (4 O)", "from_the_defect_Å": 3.89, "in_the_perfect_film": "Ga at 1.82 Å (5 O), Zn at 1.90 Å (4 O), Zn at 1.94 Å (4 O)", "moved_from_there_Å": 0.18, "initial-state_shift_in_r²SCAN_eV": 0.15, "of_which_the_change_from_the_perfect_film_eV": 1.26, "shift_with_the_hole_eV": {"r²SCAN": 0.12, "LAK": 0.09, "HSE06": 0.12}}, {"line": "Zn 2p of atom 69", "is": "the most changed metal within 4 Å", "neighbours": "O at 1.86, 2.00, 2.09 and 2.29 Å; nearest metal Ga at 2.85 Å", "from_the_defect_Å": 3.85, "in_the_perfect_film": "O at 1.90, 1.94, 2.06 and 2.06 Å; nearest metal Ga at 2.91 Å", "moved_from_there_Å": 0.19, "initial-state_shift_in_r²SCAN_eV": 0.4, "of_which_the_change_from_the_perfect_film_eV": 0.94, "shift_with_the_hole_eV": {"r²SCAN": 0.25, "LAK": 0.27, "HSE06": 0.26}}], "other_atoms_within_4_Å": {"columns": "the atom (and its neighbours), its distance from the defect in Å, its initial-state shift in r²SCAN, and the change in that from the perfect film, in eV", "rows": ["Ga 21 (4 O, was 5 O) 2.14 0.07 0.47", "O 110 (Ga2Zn2) 2.21 0.11 0.69", "O 142 (Ga3Zn, was Ga2Zn2) 2.22 1.11 1.15", "Ga 40 (4 O) 2.34 0.51 0.40", "Zn 60 (4 O, was 5 O) 2.41 0.51 0.39", "O 92 (Ga2Zn) 2.58 0.63 0.39", "O 117 (Ga2Zn2) 2.66 0.11 0.38", "Zn 59 (4 O, was 5 O) 2.71 0.51 0.31", "O 145 (Ga3) 3.10 -0.26 0.27", "O 141 (Ga2Zn) 3.19 0.21 0.18", "O 90 (Ga3) 3.30 0.12 -0.95", "O 113 (Ga2Zn) 3.32 0.26 0.29", "O 129 (GaZn3) 3.39 0.33 0.20", "O 121 (GaZn2) 3.45 -0.50 -0.19", "O 93 (Ga2Zn2) 3.57 0.28 0.22", "Ga 28 (4 O) 3.63 0.46 0.64", "O 157 (Ga3) 3.64 0.19 -0.22", "Ga 17 (4 O) 3.65 0.04 0.19", "Ga 39 (4 O) 3.70 0.09 0.07", "Zn 65 (5 O, was 6 O) 3.86 0.18 0.15", "Ga 27 (5 O, was 4 O) 3.95 0.37 -0.20", "O 156 (Ga2Zn) 3.97 -0.18 0.86", "Ga 13 (4 O) 3.98 -0.02 -0.44"]}, "initial-state_shifts_in_r²SCAN_of_the_cell's_95_O": {"mean_change_from_the_perfect_film_of_the_14_within_4_Å_eV": 0.32, "greatest_eV": {"here": 1.11, "at_the_same_sites_in_the_perfect_film": 1.07}, "number_over_+0.8_eV": {"here": 2, "at_the_same_sites_in_the_perfect_film": 4}}, "rough_addition_to_the_shifts_beside_the_defect_if_it_were_alone,_with_no_background_or_free_carriers,_as_a_point_charge_in_the_film's_calculated_static_permittivity_eV": 0.51, "mean_seconds_for_one_hole_on_16_vCPUs,_with_the_last_two_starting_from_r²SCAN's_orbitals": {"the start in PBEsol": 211, "r²SCAN": 264, "LAK": 302, "HSE06": 2517}, "run_times": ["r²SCAN ground state, with core levels and field gradients, in VASP, 2 runs (167 to 168 atoms): 660 to 781 s each on 16 vCPUs (Intel Xeon).", "single points with a core hole in r²SCAN, then LAK, then HSE06, in VASP, 2 runs (167 atoms): 2,786 to 3,807 s each on 16 vCPUs (AMD EPYC).", "LAK ground state, with core levels and field gradients, in VASP (167 atoms): 748 s on 16 vCPUs (AMD EPYC).", "HSE06 ground state, with core levels and field gradients, in VASP (167 atoms): 2,742 s on 16 vCPUs (Intel Xeon)."]}